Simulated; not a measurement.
{"material": "amorphous SiO₂/largely crystalline HfO₂ with an oxide layer of 50% Be and 50% In", "family": "dipole layers between amorphous silica and largely crystalline hafnia", "design": {"dopant": "Be", "codopant": "In", "share": 50}, "added_cations_1e14_per_cm2": {"Be": 3.63, "In": 3.63}, "method": "Learned potentials made this structure. NEP89 quenched the two films, and PET-MAD relaxed them, and then, with every mass set to 25 u, melted the middle of the stack at 5000 K, held it at 3200 K for 4.5 ps, cooled it to 1400 K in 9 ps and then to 100 K, and relaxed it. r²SCAN at 500 eV (PAW, Γ point, dipole correction) then relaxed it for up to 12 steps, towards 0.12 eV/Å. Atoms tagged 0 stayed where the potentials put them, and those tagged 2 moved as one body. The undoped stacks' and crystalline oxides' values were calculated beforehand in the DFT code, with the same PAW files. A threshold shift is the vacuum step of a blank, which is the same stack with a layer of HfO₂, less this stack's.", "check_against_measurements": "This method missed its check: for six elements, differences between mean shifts were 0.32 V off, where 0.25 was allowed and predicting no change gives 0.44. That supports a large change's direction, and not its size. The other quantities are unchecked. No measured shift was compared for Be. No measured shift was compared for In.", "limits": "There is no silicon channel, gate metal or fixed charge, and the layer was put at the interface by hand. The potentials have no explicit long-range electrostatics. PET-MAD's energies favour large dipoles more than r²SCAN's do, so it probably exaggerates differences between layers. The slab's free faces can set its gap. The melt's height is fixed by an assumed volume for each oxide, which the added thickness mostly repeats.", "note": "This is one small glass. Its step scatters from glass to glass by 0.6 to 1.2 V, depending on the layer, so only the mean of many is a prediction. A state's shares are as the DFT code divides it among the atoms, and another division would give other shares.", "zero_of_the_shifts": "The blank only adds HfO₂ to HfO₂, which should shift nothing, yet its vacuum step lies 0.26 ± 0.05 V from that of the stack with no layer, for an unknown cause. So the zero of these shifts is unsure by about that much, and those from the blank were mostly more negative than the measured ones. This layer's mean shift is negative from the blank and positive from the stack with no layer, so the calculation doesn't show which way it moves a threshold.", "threshold_shift_of_all_cells_V": {"mean": -0.078, "standard_error": 0.077, "cells": 125, "mean_from_the_stack_with_no_layer": 0.182}, "r2SCAN": {"vacuum_step_hafnia_less_silica_eV": -1.472, "slab_gap_eV": 3.38, "highest_filled_state_shares": {"Si": 0.01, "O": 0.92, "Hf": 0.04, "Be": 0.01, "In": 0.02}, "lowest_empty_state_shares": {"Si": 0.04, "O": 0.54, "Hf": 0.07, "Be": 0.02, "In": 0.34}, "threshold_shift_V": -0.133, "largest_force_left_eV_per_angstrom": 0.114, "dopants": {"Be": {"effective_coordination_number": 3.19, "oxygen_bond_angstrom": 1.59, "share_of_its_oxygens_on_Si": 0.45, "share_of_its_oxygens_on_Hf": 0.64}, "In": {"effective_coordination_number": 3.99, "oxygen_bond_angstrom": 2.068, "share_of_its_oxygens_on_Si": 0.62, "share_of_its_oxygens_on_Hf": 0.38}}, "Si_O_Si_bridges": 39, "oxygens_on_one_Si": 18, "O_O_bonds": 0}, "structure_from_the_learned_potentials": {"cell_angstrom": [10.5, 10.5, 29.0], "elements": "Si Si O O Si O O Si O Si Si Si O O O O Si Si O O O O Si O O O O O Si O Si O O O O O Si O Si O Si O O O O O O O O O Si O Si Si Si Si O Si O O O O O Si Si O O O O O O Si O Hf O Hf O O O O O O O O O Hf O Hf Hf O O O O O O Hf Hf O Hf Hf O O O O O O Hf Hf O Hf Hf Hf O O Hf O Hf O O Hf O Hf O O Hf Hf O Hf O O O O O O Hf O O O O Hf O Hf O O O O Be O In O O In Be O In O Be O O In Be O", "tags": "011000010001101000101101010110100101011010111000000101110001111011010101222121111121211212211212111121122221112122212222222212112221112211221111111111111111111111", "positions_angstrom": [[4.136, 7.156, 6.64], [6.873, 10.014, 12.427], [7.762, 2.671, 11.418], [8.192, 3.64, 8.959], [0.783, 10.255, 6.292], [3.46, 0.611, 9.324], [5.888, 6.121, 8.859], [3.492, 6.263, 13.872], [10.328, 5.417, 8.237], [1.398, 2.364, 6.786], [1.23, 7.497, 6.211], [7.102, 7.322, 17.282], [7.594, 8.784, 11.606], [1.045, 3.868, 6.362], [2.78, 2.533, 10.668], [9.166, 0.664, 9.157], [3.33, 0.616, 7.717], [4.938, 7.411, 9.256], [3.953, 7.784, 14.259], [4.761, 0.127, 7.178], [6.01, 2.681, 13.349], [9.745, 9.58, 14.507], [5.347, 4.935, 7.837], [3.114, 0.045, 11.906], [4.253, 4.158, 8.746], [4.505, 9.344, 17.614], [7.31, 9.97, 7.393], [1.447, 6.521, 10.077], [9.199, 8.36, 11.39], [4.71, 5.647, 6.521], [8.724, 3.536, 10.468], [0.608, 2.029, 8.167], [0.932, 1.259, 5.657], [1.065, 0.592, 10.338], [3.703, 7.352, 8.199], [3.314, 4.909, 11.029], [5.804, 9.42, 7.462], [5.298, 3.123, 10.844], [9.787, 5.442, 12.452], [8.168, 1.87, 7.012], [0.002, 1.488, 9.564], [9.794, 10.191, 6.889], [7.856, 0.433, 13.372], [6.119, 0.647, 11.503], [2.695, 6.838, 12.484], [0.265, 6.257, 5.768], [1.03, 7.616, 7.841], [5.348, 8.243, 6.393], [2.071, 10.156, 7.31], [5.714, 8.797, 8.965], [7.937, 3.423, 7.385], [10.141, 2.77, 10.476], [8.584, 0.428, 7.636], [2.617, 0.903, 10.659], [3.895, 3.638, 10.251], [2.061, 5.82, 11.37], [6.418, 3.913, 7.208], [10.377, 4.962, 6.675], [2.784, 7.264, 5.783], [4.554, 7.469, 10.793], [9.941, 9.652, 11.901], [8.889, 4.982, 11.184], [9.446, 4.841, 13.897], [0.256, 6.779, 9.006], [6.258, 2.254, 11.764], [9.488, 7.101, 12.585], [2.973, 2.084, 7.087], [9.633, 7.631, 9.943], [0.846, 8.879, 5.441], [0.829, 5.084, 12.119], [8.918, 4.305, 6.43], [2.602, 1.123, 15.944], [3.548, 0.278, 23.495], [10.168, 7.275, 22.031], [6.034, 2.026, 21.731], [8.554, 5.29, 19.417], [6.032, 5.525, 21.738], [4.273, 7.217, 19.785], [5.699, 9.424, 13.408], [7.718, 3.43, 18.726], [2.647, 1.537, 17.548], [9.93, 9.276, 17.818], [0.783, 9.024, 21.739], [0.742, 7.277, 15.963], [0.781, 5.526, 21.745], [6.056, 0.108, 18.124], [10.179, 0.058, 19.98], [2.255, 2.026, 23.123], [7.001, 1.646, 14.924], [8.797, 3.774, 23.5], [8.758, 2.031, 21.536], [0.865, 3.713, 16.339], [10.149, 2.006, 18.288], [3.51, 2.033, 21.539], [7.055, 8.61, 18.367], [10.168, 3.775, 22.028], [3.604, 1.975, 19.365], [1.073, 0.477, 16.113], [0.823, 0.257, 18.303], [0.582, 3.856, 18.321], [6.033, 9.024, 21.736], [7.825, 0.642, 18.899], [9.973, 3.999, 19.996], [3.509, 9.023, 21.542], [3.546, 3.775, 23.498], [8.755, 5.524, 21.543], [2.254, 5.524, 23.128], [0.303, 7.287, 17.799], [3.508, 10.429, 15.381], [8.756, 9.277, 19.42], [2.254, 9.024, 23.126], [4.938, 9.087, 15.465], [8.797, 0.278, 23.49], [8.795, 7.275, 23.501], [7.503, 9.024, 23.124], [2.351, 0.363, 19.685], [10.171, 0.276, 22.023], [6.356, 3.774, 23.549], [3.505, 5.524, 21.541], [7.505, 2.026, 23.12], [3.545, 7.274, 23.496], [4.921, 0.276, 22.025], [6.358, 0.277, 23.549], [1.105, 3.774, 23.555], [3.425, 5.39, 19.371], [7.503, 5.524, 23.126], [4.153, 4.839, 17.487], [5.971, 3.874, 17.74], [1.108, 0.276, 23.549], [1.105, 7.277, 23.559], [6.355, 7.276, 23.552], [5.994, 3.457, 15.713], [1.763, 8.669, 18.473], [1.694, 5.859, 18.513], [4.917, 3.775, 22.024], [8.757, 9.021, 21.541], [4.846, 3.841, 19.795], [9.462, 7.282, 19.691], [0.783, 2.027, 21.736], [4.918, 7.273, 22.025], [5.264, 1.988, 17.988], [3.462, 9.07, 19.361], [5.967, 7.523, 16.182], [4.709, 5.187, 13.867], [2.303, 5.616, 14.685], [4.886, 0.194, 19.852], [8.619, 2.05, 18.83], [2.295, 3.53, 19.383], [10.222, 3.09, 14.736], [10.474, 1.27, 13.811], [6.333, 0.119, 16.052], [3.957, 8.752, 12.217], [0.152, 0.209, 14.937], [9.769, 5.382, 17.884], [9.652, 7.602, 14.813], [6.9, 5.894, 18.148], [5.48, 3.945, 14.261], [8.56, 7.31, 16.585], [2.945, 2.412, 15.054], [2.859, 4.222, 15.967], [9.569, 0.018, 13.183], [8.556, 2.31, 15.68]]}, "structure_after_r2SCAN": {"cell_angstrom": [10.5, 10.5, 29.0], "elements": "Si Si O O Si O O Si O Si Si Si O O O O Si Si O O O O Si O O O O O Si O Si O O O O O Si O Si O Si O O O O O O O O O Si O Si Si Si Si O Si O O O O O Si Si O O O O O O Si O Hf O Hf O O O O O O O O O Hf O Hf Hf O O O O O O Hf Hf O Hf Hf O O O O O O Hf Hf O Hf Hf Hf O O Hf O Hf O O Hf O Hf O O Hf Hf O Hf O O O O O O Hf O O O O Hf O Hf O O O O Be O In O O In Be O In O Be O O In Be O", "tags": "011000010001101000101101010110100101011010111000000101110001111011010101222121111121211212211212111121122221112122212222222212112221112211221111111111111111111111", "positions_angstrom": [[4.136, 7.156, 6.64], [6.903, 9.899, 12.298], [7.788, 2.573, 11.348], [8.192, 3.64, 8.959], [0.783, 10.255, 6.292], [3.46, 0.611, 9.324], [5.888, 6.121, 8.859], [3.591, 6.052, 13.791], [10.328, 5.417, 8.237], [1.398, 2.364, 6.786], [1.23, 7.497, 6.211], [7.278, 7.006, 17.144], [7.619, 8.659, 11.51], [1.045, 3.868, 6.362], [2.779, 2.505, 10.685], [9.166, 0.664, 9.157], [3.33, 0.616, 7.717], [4.938, 7.411, 9.256], [4.135, 7.541, 14.177], [4.761, 0.127, 7.178], [6.065, 2.479, 13.251], [9.788, 9.488, 14.437], [5.347, 4.935, 7.837], [3.116, 0.003, 11.905], [4.253, 4.158, 8.746], [4.722, 9.044, 17.464], [7.31, 9.97, 7.393], [1.438, 6.52, 10.09], [9.22, 8.261, 11.35], [4.71, 5.647, 6.521], [8.741, 3.491, 10.446], [0.608, 2.029, 8.167], [0.932, 1.259, 5.657], [1.071, 0.554, 10.322], [3.703, 7.352, 8.199], [3.332, 4.872, 11.004], [5.804, 9.42, 7.462], [5.308, 3.024, 10.781], [9.803, 5.354, 12.418], [8.168, 1.87, 7.012], [0.018, 1.467, 9.557], [9.794, 10.191, 6.889], [7.919, 0.299, 13.227], [6.165, 0.528, 11.363], [2.696, 6.736, 12.494], [0.265, 6.257, 5.768], [1.03, 7.616, 7.841], [5.348, 8.243, 6.393], [2.071, 10.156, 7.31], [5.714, 8.797, 8.965], [7.937, 3.423, 7.385], [10.171, 2.756, 10.465], [8.584, 0.428, 7.636], [2.618, 0.873, 10.665], [3.903, 3.591, 10.236], [2.06, 5.759, 11.347], [6.418, 3.913, 7.208], [10.377, 4.962, 6.675], [2.784, 7.264, 5.783], [4.543, 7.46, 10.789], [9.981, 9.544, 11.834], [8.872, 4.929, 11.169], [9.472, 4.723, 13.85], [0.256, 6.779, 9.006], [6.286, 2.129, 11.659], [9.532, 7.012, 12.536], [2.973, 2.084, 7.087], [9.609, 7.577, 9.894], [0.846, 8.879, 5.441], [0.837, 4.985, 12.064], [8.918, 4.305, 6.43], [2.785, 0.844, 15.765], [3.763, -0.069, 23.319], [10.382, 6.928, 21.855], [6.249, 1.679, 21.555], [8.788, 4.958, 19.238], [6.246, 5.178, 21.562], [4.479, 6.884, 19.621], [5.753, 9.321, 13.301], [7.944, 3.099, 18.549], [2.856, 1.243, 17.373], [10.143, 8.944, 17.641], [0.997, 8.677, 21.563], [0.904, 7.086, 15.781], [0.995, 5.179, 21.569], [6.288, -0.193, 17.989], [10.41, -0.286, 19.8], [2.47, 1.679, 22.947], [7.084, 1.446, 14.818], [9.011, 3.427, 23.324], [8.972, 1.684, 21.36], [1.088, 3.382, 16.167], [10.356, 1.67, 18.106], [3.725, 1.686, 21.363], [7.261, 8.297, 18.222], [10.382, 3.429, 21.852], [3.815, 1.643, 19.188], [1.241, 0.248, 15.925], [1.036, -0.08, 18.116], [0.811, 3.512, 18.149], [6.247, 8.678, 21.56], [8.061, 0.317, 18.737], [10.192, 3.654, 19.815], [3.723, 8.677, 21.367], [3.76, 3.428, 23.322], [8.969, 5.178, 21.367], [2.468, 5.177, 22.952], [0.524, 6.951, 17.62], [3.646, 10.104, 15.233], [8.984, 8.939, 19.243], [2.468, 8.677, 22.95], [5.13, 8.824, 15.38], [9.011, -0.069, 23.314], [9.01, 6.928, 23.325], [7.717, 8.677, 22.948], [2.57, 0.028, 19.492], [10.385, -0.071, 21.847], [6.57, 3.427, 23.373], [3.72, 5.178, 21.365], [7.719, 1.679, 22.944], [3.76, 6.928, 23.32], [5.135, -0.071, 21.849], [6.572, -0.07, 23.373], [1.32, 3.427, 23.379], [3.621, 5.064, 19.203], [7.717, 5.177, 22.95], [4.359, 4.542, 17.338], [6.171, 3.578, 17.631], [1.322, -0.07, 23.373], [1.32, 6.93, 23.383], [6.569, 6.929, 23.376], [6.103, 3.228, 15.593], [1.989, 8.335, 18.285], [1.913, 5.527, 18.314], [5.132, 3.428, 21.848], [8.971, 8.675, 21.365], [5.067, 3.52, 19.62], [9.696, 6.943, 19.506], [0.997, 1.68, 21.56], [5.132, 6.926, 21.849], [5.484, 1.672, 17.841], [3.674, 8.734, 19.19], [6.149, 7.217, 16.042], [4.792, 4.95, 13.745], [2.436, 5.386, 14.641], [5.104, -0.14, 19.691], [8.842, 1.727, 18.652], [2.513, 3.204, 19.233], [10.292, 2.964, 14.62], [10.544, 1.152, 13.674], [6.521, -0.145, 15.92], [3.911, 8.686, 12.252], [0.248, 0.093, 14.792], [9.993, 5.034, 17.7], [9.765, 7.518, 14.734], [7.103, 5.585, 18.022], [5.591, 3.725, 14.151], [8.733, 6.98, 16.453], [3.21, 2.108, 14.875], [3.093, 3.91, 15.789], [9.597, -0.091, 13.094], [8.652, 2.096, 15.555]]}, "run_times": ["melt and quench of 2 cells with the learned potential PET-MAD, 64 runs (162 atoms): 2,107 to 5,176 s each on 4 vCPUs (AMD EPYC, Intel Xeon).", "r²SCAN relaxation, 128 runs (162 atoms): 114 to 849 s each on 16 vCPUs (AMD EPYC, Intel Xeon).", "HSE06 single point, 4 runs (162 atoms): 663 to 802 s each on 16 vCPUs (Intel Xeon)."]}